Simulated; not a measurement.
{"formula": "Ti2VPtN", "space_group": "P4/mmm", "property": "relaxed structure and formation energy", "method": {"name": "r²SCAN", "program": "dft", "known_error": "On magnetic metals in our tests, it missed measured formation enthalpies by 0.08 eV per atom and volumes by 2% on average. Its competing phases and elements may have used any of our builds. Put on one zero, their energies agreed within 0.13 meV per atom in nine of ten, but about one magnetic run in fifty ended in another state."}, "notes": ["A learned potential took the relaxation's first steps, and DFT finished it. No distortion of lower symmetry was looked for, except any that an order of spins or orbitals brings, so the crystal may be unstable against one.", "The values with spin–orbit coupling rest on a further run, with no atom moved and the spins started along c. All the others leave it out.", "The hull is built from a list of measured and predicted phases of these elements, in the same method. Most of those were relaxed by a learned potential and then loosely by DFT, which in a few left the potential's cell as it was.", "In our tests the cohesive energies of 22 transition metals missed by 0.4 eV per atom on average, and a compound carries its elements' errors in proportion.", "The states at the Fermi level are averaged over about 0.1 eV.", "The formation energy is relative to ω-Ti (lower in r²SCAN than its usual form), bcc V, fcc Pt and N₂ molecules.", "Our list of phases has no other structure of this formula, so none was compared.", "r²SCAN can give a metal moments that are too large, or that the real one lacks, and can choose the wrong order."], "structure": {"cell": {"a": 4.116, "c": 3.894}, "sites": [["Ti", "2e", 0, 0.5, 0.5], ["V", "1a", 0, 0, 0], ["Pt", "1c", 0.5, 0.5, 0], ["N", "1b", 0, 0, 0.5]], "relaxed_in": "r²SCAN", "before_relaxation": {"source": "a calculated one from the Alexandria database", "space_group": "P4/mmm", "cell": {"a": 4.142, "c": 3.864}, "sites": [["Ti", "2e", 0, 0.5, 0.5], ["V", "1a", 0, 0, 0], ["Pt", "1c", 0.5, 0.5, 0], ["N", "1b", 0, 0, 0.5]]}}, "values": {"formation_energy_eV_per_atom": -1.249, "energy_above_hull_meV_per_atom": 0, "cohesive_energy_eV_per_atom": 6.15, "band_gap_eV": 0.0, "states_at_fermi_level_per_eV_per_atom": 0.29, "unenhanced_sommerfeld_coefficient_mJ_per_K2_per_mol_of_atoms": 0.69, "density_g_per_cm3": 8.96, "volume_Å3_per_atom": 13.19, "magnetic_order": "antiferromagnetic", "kind_of_order_is_decided_in_this_method": true, "net_moment_μB_per_formula_unit": 0.0, "formation_energy_with_spin_orbit_eV_per_atom": -1.248, "band_gap_with_spin_orbit_eV": 0.0, "states_at_fermi_level_with_spin_orbit_per_eV_per_atom": 0.33, "dimensions_of_bonding": 3, "is_polar": false, "nearest_neighbours_Å": {"V–N": 1.95, "Ti–N": 2.06, "Ti–Pt": 2.83}, "neighbours": {"Ti": "2 N at 2.06 Å (180° apart), 4 V at 2.83 Å, 4 Pt at 2.83 Å and 4 Ti at 2.91 Å", "V": "2 N at 1.95 Å (180° apart), 8 Ti at 2.83 Å and 4 Pt at 2.91 Å", "Pt": "8 Ti at 2.83 Å and 4 V at 2.91 Å [cuboctahedron]", "N": "2 V at 1.95 Å and 4 Ti at 2.06 Å [NV₂Ti₄ octahedron]"}, "shortest_distances_of_other_pairs_Å": {"V–V": 3.89, "Pt–Pt": 3.89}, "lowest_mixture_of_other_formulas": [{"formula": "Ti6N5", "space_group": "C2/m", "share_of_atoms": 0.367, "formation_energy_eV_per_atom": -1.854, "structure_is_from": "Alexandria"}, {"formula": "V3Pt", "space_group": "Pm-3n", "share_of_atoms": 0.267, "formation_energy_eV_per_atom": -0.492, "structure_is_from": "the Materials Project"}, {"formula": "TiPt", "space_group": "P2_1/m", "share_of_atoms": 0.2, "formation_energy_eV_per_atom": -1.005, "structure_is_by_analogy": true}, {"formula": "Ti3PtN", "space_group": "R-3c", "share_of_atoms": 0.167, "formation_energy_eV_per_atom": -1.358, "structure_is_from": "Alexandria"}], "energy_above_that_mixture_meV_per_atom": -11}, "notes_on_the_results": {"notes": ["It has no gap, as the valence and conduction bands overlap, by at least 0.39 eV.", "With spin–orbit coupling it has no gap, as the valence and conduction bands overlap by at least 0.36 eV. Without it there is none, as they overlap by at least 0.39 eV. The two overlaps come from different k-points, so a change in them needn't all be the coupling's."]}, "run_times": {"relaxation_and_ground_state": ["The learned potential PET-OMat, first guess at the structure, which DFT may not use (5 atoms): 7 s on 4 vCPUs (AMD EPYC).", "r²SCAN single point, 14 runs: from 3 s (5 atoms, 490 k-points, light settings) to 26 s (10 atoms, 648 k-points, spin-polarised) on 4 vCPUs (AMD EPYC), summing to 2.5 min.", "r²SCAN relaxation (5 atoms, 588 k-points, spin-polarised, 6 steps): 19 s on 4 vCPUs (AMD EPYC).", "r²SCAN relaxation (10 atoms, 648 k-points, spin-polarised, 5 steps): 17 s on 16 vCPUs (AMD EPYC).", "r²SCAN single point with band energies, 3 runs (10 atoms, 648 k-points, spin-polarised): from 14 s (bands at 48 k-points) to 22 s (bands at 514 k-points) on 16 vCPUs (AMD EPYC), summing to 51 s.", "r²SCAN single point with density of states (10 atoms, 128 k-points, 1,024-point k-mesh for the density of states, spin-polarised): 12 s on 16 vCPUs (AMD EPYC).", "r²SCAN+SOC single point with density of states (10 atoms, 128 k-points, 1,024-point k-mesh for the density of states): 30 s on 16 vCPUs (AMD EPYC).", "r²SCAN+SOC single point with band energies (10 atoms, 128 k-points, bands at 12 k-points): 16 s on 16 vCPUs (AMD EPYC).", "Together these used 46 vCPU-minutes."]}}